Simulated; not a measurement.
{"material": "amorphous Nb₅₈La₄₂ oxide", "nominal_atomic_percent": {"La": 13.64, "Nb": 18.83, "O": 67.53}, "how_its_cells_were_made": "The learned potential PET-MAD-S 1.6 cooled 6 melts of about 98 atoms (starting temperature 3700 to 4300 K) at 81 to 94 K/ps, with its pressure corrected to DFT's, to 45% of their starting temperature, and then to 300 K in a few ps. VASP, in r²SCAN+rVV10 without spin, then relaxed each glass's atoms and volume at 0 K. Springs kept the hot anions from pairing. So fast a quench leaves more disorder than a real glass has, and the composition may really crystallise or unmix.", "cell": "Number 5 of 6. One cell's values scatter about the glass's.", "atoms_in_the_cell": {"La": 13, "Nb": 19, "O": 67}, "structure": {"method": "A learned potential's quench, last relaxed in r²SCAN+rVV10 by our DFT code.", "cubic_cell_side_angstrom": 11.165, "positions_angstrom": {"La": [[10.73, 9.32, 9.69], [7.49, 3.13, 6.52], [2.99, 10.67, 8.33], [2.93, 4.9, 5.88], [7.0, 0.08, 4.41], [10.06, 5.15, 10.64], [3.21, 9.65, 0.84], [2.9, 5.18, 1.37], [8.81, 2.1, 1.74], [0.73, 10.45, 3.54], [8.08, 9.53, 0.87], [3.16, 3.44, 9.21], [11.13, 4.87, 3.57]], "Nb": [[3.07, 7.81, 3.63], [4.07, 1.41, 5.59], [7.42, 10.92, 8.51], [2.88, 1.91, 2.5], [0.8, 7.8, 6.69], [6.0, 5.83, 8.09], [5.69, 8.65, 9.59], [9.67, 10.43, 6.28], [5.73, 3.36, 3.36], [9.67, 1.86, 9.35], [7.92, 6.02, 2.49], [10.83, 4.51, 7.14], [11.0, 7.68, 1.53], [2.04, 7.14, 9.38], [10.72, 2.03, 5.39], [6.52, 4.06, 10.84], [1.18, 1.3, 10.84], [6.23, 7.36, 5.37], [5.41, 1.07, 11.16]], "O": [[9.57, 9.96, 4.55], [8.95, 1.21, 5.78], [7.38, 2.57, 3.83], [7.82, 0.13, 2.28], [0.5, 5.79, 1.25], [10.45, 9.55, 1.57], [9.2, 4.45, 2.28], [7.8, 9.3, 9.51], [4.9, 4.83, 11.02], [6.48, 2.65, 1.08], [10.44, 2.48, 7.7], [1.39, 9.04, 8.18], [7.39, 7.57, 1.75], [7.77, 10.29, 6.72], [9.53, 4.92, 8.34], [1.47, 8.02, 10.97], [3.23, 9.65, 3.36], [0.06, 6.11, 6.02], [5.91, 1.39, 6.16], [0.25, 6.9, 8.87], [7.06, 0.3, 10.64], [10.28, 8.8, 7.09], [3.68, 10.91, 6.14], [6.81, 5.47, 6.46], [2.41, 5.53, 10.19], [8.62, 2.95, 10.52], [6.38, 8.97, 4.63], [1.62, 0.58, 1.66], [1.68, 3.37, 2.61], [5.29, 2.45, 9.92], [9.85, 7.55, 11.13], [3.36, 2.59, 6.85], [5.64, 9.14, 0.17], [4.33, 0.67, 1.52], [1.36, 8.31, 2.52], [6.34, 6.91, 9.69], [7.75, 5.28, 0.35], [5.02, 3.89, 4.97], [5.98, 7.71, 7.26], [3.78, 8.35, 9.45], [9.87, 6.95, 2.85], [7.81, 1.64, 8.43], [9.58, 11.12, 8.46], [6.27, 5.03, 2.62], [4.43, 6.98, 4.89], [10.3, 0.67, 10.82], [2.39, 6.92, 7.3], [0.87, 3.44, 5.5], [1.35, 4.43, 7.87], [9.62, 3.81, 5.6], [1.49, 10.59, 10.49], [7.61, 6.52, 4.31], [3.79, 7.38, 2.0], [4.17, 3.39, 2.2], [0.21, 0.28, 5.97], [0.01, 2.9, 10.32], [4.85, 1.51, 3.74], [5.65, 10.27, 8.39], [1.45, 8.56, 5.16], [6.84, 4.31, 8.88], [1.84, 1.47, 9.09], [2.16, 6.02, 3.82], [10.58, 1.78, 3.58], [4.18, 11.15, 10.27], [2.38, 1.29, 4.22], [4.31, 5.19, 7.89], [2.55, 2.53, 0.25]]}}, "density": {"method": "The volume that VASP's r²SCAN+rVV10 gave after the learned potential's quench.", "known_error": "It was 4% from the measured density (root mean square) in 45 oxide glasses and dense films.", "g_per_cm3": 5.54}, "thermal_conductivity": {"method": "Calculated by the harmonic theory of Allen and Feldman, in r²SCAN+rVV10 without spin, by our plane-wave PAW DFT code. That relaxed the cell's atoms again at its volume, to 0.003 eV/Å, and found its force constants by perturbation theory, at 500 eV and Γ. They were interpolated to 4×4×4 wavevectors, with the long-ranged forces of the Born charges. A mode's diffusivity sums its couplings to the others by the heat flux, and we gave that sum's delta function a Gaussian's standard deviation of 1 meV, which is four spacings of the lower half of the modes. The modes have Bose–Einstein statistics, and the structure is frozen at every temperature. Anharmonicity, the long free paths of sound waves, any electrons' heat and a film's interfaces are left out.", "known_error": "It usually reads low, and it failed its check on films. For about 55 bulk oxide glasses at room temperature, it gave a median 0.8 of the measured value, and 0.65 to 1.1 for eight in ten. About a quarter of those were measured as diffusivities, which we multiplied by our own heat capacities. For 19 oxide and nitride films the median was 0.8 too, but that range was 0.5 to 1.6, and it predicted the changes between one laboratory's films no better than assuming none. In–Zn and In–Ga–Zn oxides read 0.45 to 0.75, and no oxide of Hf or Zr could be checked. Other temperatures are nearly unchecked, and the cold values can be much lower still, as Si₃N₄'s was at 100 K.", "at_300_k_w_per_m_k": 0.703, "along_x_y_and_z_at_300_k_w_per_m_k": [0.689, 0.726, 0.693], "by_temperature_w_per_m_k": {"100 K": 0.373, "150 K": 0.501, "200 K": 0.592, "250 K": 0.656, "300 K": 0.703, "400 K": 0.761, "500 K": 0.794, "600 K": 0.814}}, "dielectric_response": {"method": "Perturbation theory in r²SCAN+rVV10 by our DFT code, on a shifted 2×2×2 mesh, with the ions' part from the harmonic modes at Γ. One soft mode can dominate that part in a cell.", "known_error": "These weren't themselves checked against measurements. In 356 oxide cells both constants were a median 2% above those of a method in VASP, whose static constant erred by about 25% against measured oxides. That one was 1.6 to 1.8 times too high for five of nine films with much La or Zr, and only 0.4 to 0.6 of the four highest measured constants, those of Nb₂O₅, SrTa₂O₆, LaLuO₃ and a bismuth borate.", "electronic_dielectric_constant": 4.53, "static_dielectric_constant": 23.7, "mean_born_charges_e": {"La": 4.44, "Nb": 5.63, "O": -2.46}}, "run_times": ["r²SCAN+rVV10 relaxation, perturbation theory with a field and Allen–Feldman sums in our DFT code (99 atoms): 570 s on 16 vCPUs (AMD EPYC)."]}